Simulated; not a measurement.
{"fragment": "SiClN(CH3)2", "formula": "SiC2H6NCl", "face": "C54-TiSi₂(131)", "about": "Part of a network of reactions for the thermal atomic layer deposition of TiSi2 on itself. The slab was cut from the crystal at rev-vdW-DF2's lattice (a = 4.805, b = 8.267, c = 8.541 Å), and is 7.5 Å thick, with its lowest 50% of atoms held and Si and Ti outermost. In rev-vdW-DF2 its surface energy is 10% above that of the lowest face that was tried, (111), at chemical potentials midway between those of the film's equilibria with its two neighbouring solids. In rev-vdW-DF2's tests of this slab with Cl, CO and an adatom, a finer k-mesh than the energies' moved an energy of adsorption by up to 0.01 eV (0.8%), a wider cell (where the site was the same) by 0.008 eV (0.5%), and more held layers by 0.01 eV (0.7%), where the percentages are of those energies' mean size. By rev-vdW-DF2's static energies this ending would take up more Si even at the film's Si-poor limit, so a lone fragment here binds to a face that would probably be partly covered. The film is taken to be this form of the crystal, though it may grow in another, or be amorphous.", "method": "Plane-wave PAW DFT. rev-vdW-DF2 made the structures and vibrations, from starts that learned potentials proposed, and r²SCAN+rVV10, optB88-vdW and RPBE are single points on those structures. optB88-vdW is close kin to rev-vdW-DF2, so their agreement shows little, and RPBE has no dispersion, so it binds large fragments too weakly. A star marks what is adsorbed. Each fragment is alone in its cell on a clean face, where a film that grows is crowded and rough. Energies are electronic, with no zero-point energy unless they say so. The slab is Ti24Si48, with its lowest 36 atoms held, in a cell of 1.11 nm² by 25 Å, with a dipole correction. Its k-mesh is 2×2 shifted for structures and 3×3 shifted for energies, which are extrapolated from a Gaussian smearing of 0.2 eV. Each energy had a search for lower electronic states. rev-vdW-DF2's also tested for a magnet, and the other methods have spin only where it found one. Free molecules and solids were relaxed in rev-vdW-DF2 too, in cells and meshes of their own, and each method has one cutoff for them and the slab. Atoms count as bonded within 1.22 times the sum of their covalent radii plus 0.1 Å, and hollows of different stacking aren't told apart. Wavenumbers are with the slab held still, so by the reduced mass the stretch of a bond to one of its atoms is too low, by up to about half where that atom is much the lighter.", "search": "The learned potential PET-MAD relaxed 112 starts, which were made by docking it at random sites. It then tried 96 changes to the lowest. Another learned potential relaxed 144 more starts. DFT relaxed 2 of the proposed structures.", "known_errors": ["Against 9 binding energies of H, O and small molecules on Ru, Rh and Ir, derived from measurements, the mean absolute error was 0.33 eV (29% of the mean size) in rev-vdW-DF2, 0.49 (43%) in r²SCAN+rVV10, 0.33 (29%) in optB88-vdW and 0.29 (25%) in RPBE. In rev-vdW-DF2, all of them were too strong. RPBE's error is mostly that of NH₃ and two alkanes, which it binds too weakly or not at all. In rev-vdW-DF2, 7 differences between them of over 0.2 eV (0.61 on average) were 25% off, and 100% had the right sign. So rev-vdW-DF2 missed our pass mark (0.2 eV and 25%, with differences under 50% off and 85% right in sign). Trends between faces are barely tested. No measured case had a halogen, a precursor or a large ligand, or was on Mo or a compound.", "A random 75 early fragments were searched again, about three times as hard and from another seed. In rev-vdW-DF2 that found a state over 0.1 eV lower (3% of a mean formation energy) in 6 of them, by at most 0.8 eV. The larger ones among them had had about 50 to 65 starts on PET-MAD, where later ones have 112."], "first_starts_that_became_something_else_on_PET-MAD": {"SiN(CH3)2* + Cl*": 55, "N(CH3)2* + Cl* + Si*": 1}, "run_times": ["a search for a fragment's poses with the learned potential PET-MAD (83 atoms): 860 s on 16 vCPUs (AMD EPYC).", "relaxations with a learned potential, and not DFT (83 atoms): 21 s on one shared H100.", "rev-vdW-DF2 relaxation of a slab, 3 runs (72 to 83 atoms): 31 to 278 s each on 16 vCPUs (AMD EPYC, Intel Xeon).", "rev-vdW-DF2 single point on a slab, with a search for lower electronic states, 2 runs (72 atoms): 14 to 344 s each on 16 vCPUs (AMD EPYC).", "r²SCAN+rVV10 single point on a slab, with a search for lower electronic states (72 atoms): 104 s on 16 vCPUs (AMD EPYC).", "optB88-vdW single point on a slab, with a search for lower electronic states (72 atoms): 31 s on 16 vCPUs (AMD EPYC).", "RPBE single point on a slab, with a search for lower electronic states (72 atoms): 40 s on 16 vCPUs (Intel Xeon)."]}